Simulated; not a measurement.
{"formula": "Rb2ZnPd3F12", "space_group": "C2/m", "property": "electric field gradients and quadrupole couplings", "method": {"name": "r²SCAN", "program": "dft", "known_error": "In our tests on 74 crystals, none a known magnet or with a U, 83 quadrupole couplings lay typically 10% from the measured ones, but small ones can be far off, and in four salts with nearly degenerate d orbitals Fe's Mössbauer splittings were mostly 1.6 to 3 times too large."}, "notes": ["The gradients are for atoms at rest. Vzz is the tensor's principal value of largest size. A coupling is the size of eQVzz/h, for the isotope's tabulated quadrupole moment Q (Stone, IAEA, INDC(NDS)-0833, 2021). A site's number counts its element's sites in the structure's order.", "The gradients are those of the magnetic state, whose order, uneven filling of the orbitals or slight distortion can give a site a gradient or an asymmetry that the structure's symmetry forbids. Where it makes a site's atoms differ, the largest is given. An NQR line leaves out the hyperfine field of that order, which would split it.", "The remaining notes are on the crystal's structure and ground state.", "Without a U, r²SCAN can turn an insulating oxide or halide with moments into a metal.", "r²SCAN can give a metal moments that are too large, or that the real one lacks, and can choose the wrong order."], "caution": "Some of these results are doubtful; see the notes after them.", "structure": {"cell": {"a": 12.749, "b": 7.453, "c": 7.452, "beta": 122.21}, "sites": [["Rb", "4i", 0.3473, 0, 0.6305], ["Zn", "2a", 0, 0, 0], ["Pd", "2c", 0, 0, 0.5], ["Pd", "4e", 0.25, 0.25, 0], ["F", "4i", 0.0618, 0, 0.3137], ["F", "4i", 0.326, 0, 0.0694], ["F", "8j", 0.1242, 0.1941, 0.0825], ["F", "8j", 0.1329, 0.1957, 0.6655]], "relaxed_in": "r²SCAN", "starting_structure": "a calculated one from the Alexandria database"}, "values": {"sites": {"Rb": {"Vzz_1e21_V_per_m2": 1.07, "asymmetry": 0.54, "isotope": "87Rb", "quadrupole_coupling_size_MHz": 3.44, "highest_NQR_line_MHz": 1.8}, "Zn": {"Vzz_1e21_V_per_m2": 3.36, "asymmetry": 0.2, "Vzz_axis": "along c", "isotope": "67Zn", "quadrupole_coupling_size_MHz": 9.91, "highest_NQR_line_MHz": 2.95}, "Pd1": {"Vzz_1e21_V_per_m2": null}, "Pd2": {"Vzz_1e21_V_per_m2": null}, "F1": {"Vzz_1e21_V_per_m2": 18.6, "asymmetry": 0.23}, "F2": {"Vzz_1e21_V_per_m2": 17.1, "asymmetry": 0.46}, "F3": {"Vzz_1e21_V_per_m2": 12.9, "asymmetry": 0.44}, "F4": {"Vzz_1e21_V_per_m2": 14.1, "asymmetry": 0.43}}}, "ground_state": {"method": "r²SCAN", "program": "dft", "energy_above_hull_meV_per_atom": 51, "magnetic_order": "antiferromagnetic", "kind_of_order_is_decided_in_this_method": false}, "notes_on_the_results": {"notes": ["In 10²¹ V/m², Vzz comes out as +19.0 (asymmetry 0.06) at Pd1 and +7.14 (asymmetry 0.97) at Pd2. That isn't given as a value, since it's what is left of large parts that cancel, on which our codes have disagreed.", "At Rb, F1, F2, F3 and F4, a coarser mesh of k-points may change the gradient by up to a quarter, or by 0.04 × 10²¹ V/m² where it is small.", "Where the asymmetry is near 1, Vzz's sign and axis say little.", "The remaining notes are on the crystal's structure and ground state.", "The crystal's relaxation began in space group R-3m with 18 atoms in the primitive cell, and didn't keep that symmetry.", "The magnetic order is undecided, since the lowest states are too close to rank with confidence.", "Against the structure on which the magnetic orders were first compared, the lowest one's relaxation strains the crystal by up to 3.3% and shifts atoms by up to 0.12 Å."]}, "run_times": {"this_property": ["r²SCAN single point with electric field gradients, 2 runs (36 atoms, spin-polarised): 2.2 min (192 k-points) and 2.2 min (98 k-points) on 16 vCPUs (Intel Xeon)."]}}